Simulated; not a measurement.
{"formula": "CuInSiS4", "space_group": "I-4", "property": "point defect", "of": {"defect": "In on Si's site"}, "method": {"name": "r²SCAN supercell at one k-point, searched from several starting structures in PBEsol, corrected for its size, and set against HSE06's band edges", "program": "VASP 6.6.1, with our DFT code for the band edges and the permittivity, and pydefect 0.10.1 for the correction", "known_error": "This sort of defect wasn't checked systematically, but donors' levels deeper than 0.1 eV were 0.4 eV from measured ones on average, and anion vacancies' 0.6 eV, and localised holes were up to 0.8 eV too deep; formation energies were 0.5 eV off for Schottky and Frenkel pairs, nearly all in halides, and a like calculation of neutral oxygen vacancies was 0.8 eV off."}, "notes": ["Charges from +1 to −1 were calculated, in a supercell of 56 atoms whose images lie 11.2 Å apart. There, at one mean-value k-point, away from Γ, VASP relaxed eleven defect structures with PBEsol, and then, with r²SCAN, the best at each charge that the defect held. A relaxation stops, often at its first step in the second functional, once it is predicted to gain under 4 meV more in the first or 8 meV in the second, and that gain is counted. One that runs out of steps may have up to 50 meV left. The size correction (after Kumagai and Oba) uses a static permittivity of 8.7 to 9.6 by axis.", "The remaining notes are on the crystal's structure and ground state.", "r²SCAN puts Cu's and Ag's filled d levels too high, so such a compound's gap is typically 0.6 to 1.1 eV too narrow, and can close."], "caution": "Some of these results are doubtful; see the notes after them.", "values": {"host_band_gap_eV": 2.72, "stable_charges": [0, -1], "further_charges_may_be_stable": true, "transition_levels": [{"charges": "0/-1", "above_valence_band_eV": 0.63, "below_conduction_band_eV": 2.09, "kind": "hole localised at the defect"}], "formation_energy_with_fermi_level_at_valence_band_top_eV": {"0": 1.33, "-1": 1.96}, "formation_energy_with_fermi_level_in_mid_gap_eV": 0.6, "growth_for_these_energies": {"favours_the_defect": "most", "chemical_potentials_from_elements_at_0_K_eV": {"In": -1.93, "Si": -2.29}, "in_equilibrium_with": ["elemental S", "solid CuIn₅S₈ from the Materials Project", "solid Cu₃SiS₄ from Alexandria"]}, "opposite_growth": {"chemical_potentials_from_elements_at_0_K_eV": {"In": -0.58, "Si": -0.28}, "in_equilibrium_with": ["solid SiS₂ from the Materials Project", "solid Cu₄Si from our own calculations", "solid Cu₅Si₂S₇ (structure by analogy)"], "adds_to_formation_energy_eV": 0.66}, "unpaired_electrons": {"0": 1, "-1": 0}, "capture_of_a_carrier": {"charge_before": 0, "captures": "electron", "zero_phonon_line_eV": 2.09, "relaxation_energy_eV": 0.24, "mean_phonon_energy_meV": 32, "huang_rhys_factor": 7.4, "classical_barrier_to_nonradiative_capture_eV": 3.59, "emission_peak_if_radiative_eV": 1.85, "emission_width_at_300_K_eV": 0.28}}, "structure": {"cell": {"a": 5.597, "c": 9.74}, "sites": [["Cu", "2a", 0, 0, 0], ["In", "2b", 0, 0, 0.5], ["Si", "2c", 0, 0.5, 0.25], ["S", "8g", 0.2167, 0.2547, 0.1375]], "relaxed_in": "r²SCAN", "starting_structure": "a calculated one, made by putting other elements into a structure from the Materials Project or the Crystallography Open Database and relaxing it with the learned potential PET-OMat"}, "ground_state": {"method": "r²SCAN", "program": "our DFT code", "energy_above_hull_meV_per_atom": 0, "magnetic_order": "none"}, "notes_on_the_results": {"notes": ["Aligned by the mean electrostatic potential, HSE06's valence-band top lies 0.70 eV below r²SCAN's, and its conduction-band bottom 0.15 eV above r²SCAN's, whose gap is 1.86 eV with the supercell's settings. Unless it is said below, a deep level stays put while those edges move, so its depth changes by that edge's shift.", "At the level (0/−1) the hole is localised on a single Cu (one with 4 S neighbours). Its energy is taken from the orbital that it empties, in the distorted cell with that orbital filled, since r²SCAN would spread it out, and moves with the valence-band top from r²SCAN to HSE06. It isn't known whether the defect can turn positive, since no starting structure put a second hole into the first one's distortion.", "At a charge of −1, it has 4 S at 2.43 Å, where Si had 4 S at 2.13 Å. At a charge of 0 the defect has the localised hole. 64% of its orbital is on one Cu, with 19% in all on two S nearby. The Cu's 4 bonds to S, of 2.26 to 2.31 Å, change by between −0.03 and +0.05 Å.", "At a charge of 0 the defect can capture an electron from the conduction-band bottom, which frees 2.09 eV. The atoms then move, by 2.8 amu^½ Å in mass-weighted distance, and give 0.24 eV to phonons, so the emission peaks at 1.85 eV. Of that relaxation, 0.09 eV is the correction for the cell's size, mostly for the ions' polarisation beyond it. The motion and its forces are only those within the cell. By the forces that set off that motion, the phonons' mean energy is 32 meV, and so the Huang–Rhys factor is 7.4. That makes the band 0.21 eV wide at half its height in the cold, and 0.28 eV at 300 K. The two states' parabolas cross 3.6 eV up, which is the classical barrier to capture without light. Any error in HSE06's gap passes into these energies. Stiff modes rule the phonons' mean energy, so the Huang–Rhys factor is a lower bound. In our tests in GaN, this method's emission peaks were 0.15 to 0.9 eV too low.", "With the Fermi level less than 0.76 eV below the conduction-band bottom its energy is below zero, so it would form until it had pushed the Fermi level back. The supercell's shape and volume were held, and the strain around this In reaches its images, so the formation energies may be too high or too low.", "Only the nearest neighbours are listed, so longer bonds may be left out. HSE06 often makes so wide a gap too narrow, by a few tenths of an eV or, in the widest, by over 2 eV, so levels may lie further from one edge or both than is given, and one just inside the true gap may be missed. The edges' error also passes into the formation energies of charged states, and of those with a shallow or localised carrier."]}, "run_times": {"this_property": ["Our DFT code, r²SCAN single point (7 atoms, 4×4×4 k-mesh): 5 s on 4 vCPUs (Intel Xeon 6975P-C).", "Our DFT code, HSE06 single point with band energies (7 atoms, 4×4×4 k-mesh, bands at 1 k-point): 21 s on 16 vCPUs (AMD EPYC).", "Our DFT code, r²SCAN single point with band energies (7 atoms, 128 k-points, bands at 4 k-points): 6 s on 4 vCPUs (Intel Xeon 6975P-C).", "Our DFT code, r²SCAN DFPT Γ-point phonons, permittivity and Born charges with their ground state (7 atoms, 5×5×5 k-mesh, further k-points of its own for the field's response): 25 s on 16 vCPUs (AMD EPYC).", "pydefect, finite-size charge corrections, 15 runs: 2 s each on 4 vCPUs (Intel Xeon), summing to 30 s.", "Its runs, timed or not, include those on the perfect crystal, and any on an element, but not those behind its hull of competing phases."]}}